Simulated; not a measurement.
{"formula": "TlGeF3", "space_group": "P2_1/m", "property": "relaxed structure and formation energy", "method": {"name": "r²SCAN+rVV10", "program": "our DFT code", "known_error": "On layered crystals in our tests, it missed measured formation enthalpies by 0.08 eV per atom and volumes by 1.9% on average; but in 131 F-rich crystals, r²SCAN+rVV10, mostly without a U, made every volume smaller than the measured one, by 6% on average. Its competing phases and elements may have used any of our builds. Put on one zero, their energies agreed within 0.13 meV per atom in nine of ten, but about one magnetic run in fifty ended in another state."}, "notes": ["The values with spin–orbit coupling rest on a further run, with no atom moved. All the others leave it out. In our tests on six compounds, our DFT code and VASP differed by 0.01 eV per atom on average in the coupling's effect on the formation energy.", "The hull is built from a list of measured and predicted phases of these elements, in the same method. Most of those were relaxed by a learned potential and then loosely by DFT, which in a few left the potential's cell as it was.", "Without spin–orbit coupling, which lowers free atoms of Tl, Pb, Bi and Po, the cohesive energy is too high.", "A label such as F1 counts that element's sites, in the structure's order.", "The formation energy is relative to hcp Tl, diamond Ge and F₂ molecules.", "Without spin–orbit coupling, the gap in r²SCAN+rVV10 of a halide of Tl or Pb is typically about 10% too narrow."], "values": {"formation_energy_eV_per_atom": -2.166, "energy_above_hull_meV_per_atom": 75, "cohesive_energy_eV_per_atom": 3.98, "band_gap_eV": 3.4, "gap_is_direct": false, "least_direct_gap_eV": 3.73, "density_g_per_cm3": 5.98, "volume_Å3_per_atom": 18.55, "magnetic_order": "none", "formation_energy_with_spin_orbit_eV_per_atom": -2.125, "band_gap_with_spin_orbit_eV": 3.34, "least_direct_gap_with_spin_orbit_eV": 3.62, "dimensions_of_bonding": 2, "is_polar": false, "nearest_neighbours_Å": {"Ge–F": 1.84, "Tl–F": 2.78}, "neighbours": {"Tl": "9 F at 2.78 to 3.32 Å", "Ge": "3 F at 1.84 Å [GeF₃ trigonal pyramid]", "F1": "1 Ge at 1.84 Å and 3 Tl (2 at 3.02 and 1 at 3.32 Å)", "F2": "1 Ge at 1.84 Å and 3 Tl (1 at 2.78, 1 at 2.83 and 1 at 2.92 Å)"}, "shortest_distances_of_other_pairs_Å": {"Ge–Ge": 3.5, "Tl–Ge": 3.72}, "lowest_mixture_of_other_formulas": [{"formula": "Tl2GeF6", "space_group": "P-3m1", "share_of_atoms": 0.9, "formation_energy_eV_per_atom": -2.491, "structure_is_from": "the Materials Project"}, {"formula": "Ge", "share_of_atoms": 0.1}], "energy_above_that_mixture_meV_per_atom": 75}, "structure": {"cell": {"a": 4.748, "b": 5.782, "c": 7.025, "beta": 105.87}, "sites": [["Tl", "2e", 0.1557, 0.25, 0.2983], ["Ge", "2e", 0.4365, 0.25, 0.8537], ["F", "2e", 0.8064, 0.25, 0.8188], ["F", "4f", 0.3163, 0.0258, 0.6623]], "relaxed_in": "r²SCAN+rVV10", "before_relaxation": {"source": "a calculated one from the Alexandria database", "space_group": "P2_1/m", "cell": {"a": 4.886, "b": 6.022, "c": 7.365, "beta": 104.8}, "sites": [["Tl", "2e", 0.1723, 0.25, 0.3137], ["Ge", "2e", 0.4203, 0.25, 0.8601], ["F", "2e", 0.7953, 0.25, 0.8416], ["F", "4f", 0.3144, 0.0272, 0.6749]]}}, "notes_on_the_results": {"notes": ["DFT reaches this structure both by itself and after a learned potential has taken the relaxation's first steps. No distortion of lower symmetry was looked for, except any that an order of spins or orbitals brings, so the crystal may be unstable against one.", "Through its 9 F, Tl shares edges with 8 Tl and 3 Ge, and corners with 2 Tl and 3 Ge. Through its 3 F, Ge shares edges with 3 Tl, and corners with 3 Tl.", "The strongest bonds, judged by their lengths, form layers, and the shortest contact between those is Tl–F at 3.32 Å.", "Another structure of this formula, one from the Materials Project in space group P1, lies 36 meV per atom above the crystal.", "No moments survive from a start with parallel spins.", "The band gap is indirect, from the zone-boundary point k = (0.5, 0, 0) to Γ. The least direct gap lies at a point near k = (0.49, 0.1, −0.45). Here k is in the reciprocal axes of the conventional cell."]}, "run_times": {"relaxation_and_ground_state": ["The learned potential PET-MAD, first guess at the structure, which DFT may not use (10 atoms): 11 s on 4 vCPUs (AMD EPYC).", "Our DFT code, r²SCAN+rVV10 single point, 3 runs (10 atoms): from 5 s (36 k-points) to 10 s (54 k-points, spin-polarised) on 4 vCPUs (AMD EPYC), summing to 25 s.", "Our DFT code, r²SCAN+rVV10 relaxation, 3 runs (10 atoms): from 4 s (48 k-points, 2 steps) to 13 s (54 k-points, 11 steps) on 16 vCPUs (AMD EPYC), summing to 24 s.", "Our DFT code, r²SCAN+rVV10 relaxation, 2 runs (10 atoms, 7 steps): 14 s (36 k-points) and 22 s (30 k-points) on 4 vCPUs.", "Our DFT code, r²SCAN+rVV10 single point with band energies (10 atoms, 48 k-points, bands at 121 k-points): 4 s on 16 vCPUs (AMD EPYC).", "Our DFT code, r²SCAN+rVV10 single point with band energies, 2 runs (10 atoms, 48 k-points): 8 s (bands at 47 k-points) and 9 s (bands at 50 k-points) on 4 vCPUs (AMD EPYC).", "Our DFT code, r²SCAN+rVV10+SOC single point with band energies (10 atoms, 36 k-points, bands at 15 k-points): 6 s on 16 vCPUs (AMD EPYC).", "Together these used 15 vCPU-minutes."]}}